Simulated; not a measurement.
{"formula": "Sc2MnFe3", "space_group": "P6_3/mmc", "property": "plasma frequency and Fermi velocity", "method": {"name": "r²SCAN", "program": "The DFT code and BoltzTraP2 26.3.1", "known_error": "In our tests on 28 metals, its plasma frequencies missed the measured ones by 13% in the median and were mostly too high, most of all in the magnets Fe and FeSn, at 1.7 and 2.6 times the measured."}, "notes": ["BoltzTraP2 interpolated the bands from 2604 irreducible k-points. The sums over the Fermi surface are at 300 K, without spin–orbit coupling. The plasma frequency is Drude's, unscreened. All electrons are taken to have one mean free path λ, which isn't calculated. Correlations that make electrons heavier are left out.", "These are the figures of the magnetic order that is given, and can change much with that order.", "The remaining notes are on the crystal's structure and ground state.", "r²SCAN puts the magnetic metals Cr, Fe and Co too low in energy beside many of their compounds, so one that has been made can seem unstable, most of all where that element is among its competing phases.", "r²SCAN can give a metal moments that are too large, or that the real one lacks, and can choose the wrong order."], "caution": "The crystal's structure or ground state is in some doubt; see the notes after the results.", "structure": {"cell": {"a": 5.029, "c": 8.191}, "sites": [["Sc", "4f", "1/3", "2/3", 0.0655], ["Mn", "2a", 0, 0, 0], ["Fe", "6h", 0.8283, 0.6566, 0.25]], "relaxed_in": "r²SCAN", "starting_structure": "a calculated one from the Alexandria database"}, "values": {"plasma_frequency_eV": 1.72, "rms_fermi_velocity_1e5_m_per_s": 1.5, "resistivity_times_mean_free_path_1e-16_ohm_m2": 27.3, "lowest_plasma_frequency_eV": 1.42, "highest_plasma_frequency_eV": 1.85, "resistivity_times_mean_free_path_along_best_axis_1e-16_ohm_m2": 24.1, "resistivity_times_mean_free_path_along_worst_axis_1e-16_ohm_m2": 36.9}, "ground_state": {"method": "r²SCAN", "program": "dft", "energy_above_hull_meV_per_atom": 73, "magnetic_order": "antiferromagnetic"}, "notes_on_the_results": {"notes": ["The plasma frequency is 1.85 eV in the ab plane and 1.42 along c, with a root mean square of 1.72. On their own k-mesh, these sums have 0.76 states per eV and atom at the Fermi level.", "The resistivity times λ is 24.1 × 10⁻¹⁶ Ω m² in the ab plane and 36.9 along c, with a harmonic mean of 27.3.", "The remaining notes are on the crystal's structure and ground state.", "In its magnetic order, a distortion shifts atoms by up to 0.03 Å, which is averaged out in the structure that is given."]}, "run_times": {"this_property": ["r²SCAN single point with band energies, 14 runs (12 atoms, 600 k-points, spin-polarised): from 31 s (bands at 62 k-points) to 3.2 min (bands at 521 k-points) on 16 vCPUs, summing to 24 min.", "BoltzTraP2, band interpolation and Boltzmann transport, 5 runs (12 atoms, 18 bands): from 5 s (62 irreducible k-points) to 55 s (2,604 irreducible k-points) on 4 vCPUs (AMD EPYC), summing to 86 s.", "Together these used 6.6 vCPU-hours."]}}